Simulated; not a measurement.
{"formula": "ScAuGa", "space_group": "P-62m", "property": "Mössbauer parameters", "of": {"nucleus": "197Au"}, "method": {"name": "r²SCAN", "program": "dft", "known_error": "Those of linear gold(I) were 11 to 38% too small, and those of square-planar gold(III) up to 1.9 mm/s off, most of all where the measured one is near zero."}, "notes": ["Spin–orbit coupling is left out, which can move the gradients at and beside Au. In our tests it moved some heavy elements' by next to nothing, and Bi's in Bi₂Se₃ by over half.", "The line was fitted to shifts from −1.47 to +2.45 mm/s, so one outside that range may be further off."], "caution": "The crystal's structure or ground state is in some doubt; see the notes after the results.", "structure": {"cell": {"a": 7.295, "c": 3.554}, "sites": [["Sc", "3f", 0.393, 0, 0], ["Au", "1a", 0, 0, 0], ["Au", "2d", "1/3", "2/3", 0.5], ["Ga", "3g", 0.728, 0, 0.5]], "relaxed_in": "r²SCAN", "starting_structure": "a calculated one from the Open Quantum Materials Database"}, "values": {"sites": {"Au1": {"isomer_shift_mm_per_s": null, "quadrupole_splitting_mm_per_s": 2.46, "Vzz_1e21_V_per_m2": 23.1, "asymmetry": 0, "Vzz_axis": "along c"}, "Au2": {"isomer_shift_mm_per_s": null, "quadrupole_splitting_mm_per_s": 2.47, "Vzz_1e21_V_per_m2": 23.3, "asymmetry": 0, "Vzz_axis": "along c"}}}, "ground_state": {"method": "r²SCAN", "program": "dft", "energy_above_hull_meV_per_atom": 10, "magnetic_order": "none"}, "notes_on_the_results": {"notes": ["The parameters are for atoms at rest. Velocities are for the γ ray of 77.3 keV. The splitting has the sign of eQVzz, for the ground level's tabulated quadrupole moment Q of +547 mb (Stone, IAEA, INDC(NDS)-0833, 2021). A site's number counts its element's sites in the structure's order.", "At Au1 the isomer shift comes out as +4.95 mm/s.", "At Au2 the isomer shift comes out as +5.22 mm/s.", "By Löwdin's projections in the DFT code, Au1's d orbitals hold 9.48 electrons, and dxy + dx²−y² − (dxz + dyz)/2 − dz² is 0.00, with z along the axis of Vzz; Au2's d orbitals hold 9.52 electrons, and dxy + dx²−y² − (dxz + dyz)/2 − dz² is −0.04, with z along the axis of Vzz. These counts move charge from anions to cations, so they compare only between sites with like neighbours, and to about 0.03 electron. A positive imbalance makes Vzz more positive, but uneven p orbitals, which aren't counted, often outweigh it.", "The isomer shift is against a source in Pt, from the density at the nucleus by a straight line that is fitted to the measured shifts of 12 sites. It misses those by nearly a fifth of their range, so the shift isn't given as a value.", "The remaining notes are on the crystal's structure and ground state.", "The crystal lies 10 meV per atom above another structure of this formula, one built by analogy with a form of ScCuGa, in space group Imm2."]}, "run_times": {"this_property": ["r²SCAN single point with electric field gradients (9 atoms, 2,783 k-points): 1.8 min on 4 vCPUs (Intel Xeon).", "r²SCAN single point with electric field gradients on a coarser k-mesh as a check (9 atoms, 1,458 k-points): 27 s on 4 vCPUs (AMD EPYC).", "r²SCAN single point (9 atoms, 686 k-points): 56 s on 4 vCPUs (Intel Xeon).", "Together these used 13 vCPU-minutes."]}}